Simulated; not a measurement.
{"series": "Fe_W in monolayer WS₂", "what_changes": "the biaxial strain", "about": "These values are gathered from the members' own records, and the series may have further members that aren't given here. A pair of members is compared in the methods that have both. The methods disagree on it if two put it in opposite orders, each by more than any stated margin, and it's otherwise too close to tell if one is within that margin. Signs are counted likewise. A percentage is null where the mean size is within the margin. Agreement between methods doesn't show that they're right.", "quantities": [{"quantity": "the neutral defect's formation energy, with every element from its own phase, in eV", "methods_and_checks": ["Plane-wave DFT, of single defects or pairs in free-standing monolayers, in cells of 72 to 252 sites at Γ, with no spin–orbit coupling. Each charge's lowest shape and spin was searched for, and charged cells are corrected to a lone defect. HSE06, r²SCAN+rVV10 and rev-vdW-DF2 are relaxed on their own lattices. The screened hybrid, whose exact exchange follows the sheet's screening, is a single point on HSE06's structure. X_Y is X on a site of Y, v a vacancy, ad an adatom and i an interstitial. The levels missed their lab check, by about 15% of the gap against 12 that were measured on substrates, and ordered those no better than chance. HSE06's type of doping was right in 24 of 26 cases. No formation energy was checked against a measurement."], "members": [{"member": "-2%", "note": "Its reservoir is a metal that HSE06 suits poorly.", "HSE06": 3.56, "r²SCAN+rVV10": 3.38, "rev-vdW-DF2": 2.96}, {"member": "0%", "note": "Its reservoir is a metal that HSE06 suits poorly.", "HSE06": 3.4, "r²SCAN+rVV10": 3.3, "rev-vdW-DF2": 3.03}, {"member": "+2%", "note": "Its reservoir is a metal that HSE06 suits poorly.", "HSE06": 3.16, "r²SCAN+rVV10": 3.14, "rev-vdW-DF2": 3.24}, {"member": "+4%", "note": "Its reservoir is a metal that HSE06 suits poorly.", "HSE06": 2.85, "r²SCAN+rVV10": 2.92, "rev-vdW-DF2": 3.12}], "agreement": {"margin": 0.1, "all methods": {"on_each_member's_sign": {"agree": 4, "disagree": 0}, "on_each_pair's_order": {"agree": 1, "disagree": 3, "too_close_to_tell": 2}}, "r²SCAN+rVV10 against HSE06": {"on_each_member's_sign": {"agree": 4, "disagree": 0}, "on_each_pair's_order": {"agree": 5, "disagree": 0, "too_close_to_tell": 1}, "mean_difference": -0.0575, "mean_absolute_difference_as_percent_of_the_mean_size": 2.9, "mean_absolute_difference_in_changes_between_members_as_percent_of_their_mean_size": 35.0}, "rev-vdW-DF2 against HSE06": {"on_each_member's_sign": {"agree": 4, "disagree": 0}, "on_each_pair's_order": {"agree": 1, "disagree": 3, "too_close_to_tell": 2}, "mean_difference": -0.155, "mean_absolute_difference_as_percent_of_the_mean_size": 10.2, "mean_absolute_difference_in_changes_between_members_as_percent_of_their_mean_size": 129.1}}}, {"quantity": "the (+1/0) level, in eV above the middle of each method's own gap", "methods_and_checks": ["Plane-wave DFT, of single defects or pairs in free-standing monolayers, in cells of 72 to 252 sites at Γ, with no spin–orbit coupling. Each charge's lowest shape and spin was searched for, and charged cells are corrected to a lone defect. HSE06, r²SCAN+rVV10 and rev-vdW-DF2 are relaxed on their own lattices. The screened hybrid, whose exact exchange follows the sheet's screening, is a single point on HSE06's structure. X_Y is X on a site of Y, v a vacancy, ad an adatom and i an interstitial. The levels missed their lab check, by about 15% of the gap against 12 that were measured on substrates, and ordered those no better than chance. HSE06's type of doping was right in 24 of 26 cases. No formation energy was checked against a measurement."], "members": [{"member": "-2%", "note": "HSE06's gap is 2.55 eV.", "HSE06": -1.12, "screened hybrid": -0.88, "r²SCAN+rVV10": -0.64, "rev-vdW-DF2": -0.39}, {"member": "0%", "note": "HSE06's gap is 2.36 eV.", "HSE06": -1.16, "screened hybrid": -0.91, "r²SCAN+rVV10": -0.72, "rev-vdW-DF2": -0.42}, {"member": "+2%", "note": "HSE06's gap is 1.87 eV. At the charge +1, r²SCAN+rVV10 has another shape or spin than HSE06, and rev-vdW-DF2 starts from that.", "HSE06": -1.1, "screened hybrid": -1.11, "r²SCAN+rVV10": -0.79, "rev-vdW-DF2": -0.19}, {"member": "+4%", "note": "HSE06's gap is 1.38 eV. At the charge +1, r²SCAN+rVV10 has another shape or spin than HSE06, and rev-vdW-DF2 starts from that. At the charge +1 the carrier is lower when spread over the cell in r²SCAN+rVV10, where a higher state that holds it is counted.", "HSE06": -0.93, "screened hybrid": -0.91, "r²SCAN+rVV10": -0.86, "rev-vdW-DF2": -0.37}], "agreement": {"margin": 0.1, "all methods": {"on_each_member's_sign": {"agree": 4, "disagree": 0}, "on_each_pair's_order": {"agree": 0, "disagree": 5, "too_close_to_tell": 1}}, "screened hybrid against HSE06": {"on_each_member's_sign": {"agree": 4, "disagree": 0}, "on_each_pair's_order": {"agree": 1, "disagree": 0, "too_close_to_tell": 5}, "mean_difference": 0.125, "mean_absolute_difference_as_percent_of_the_mean_size": 12.1, "mean_absolute_difference_in_changes_between_members_as_percent_of_their_mean_size": 140.8}, "r²SCAN+rVV10 against HSE06": {"on_each_member's_sign": {"agree": 4, "disagree": 0}, "on_each_pair's_order": {"agree": 0, "disagree": 2, "too_close_to_tell": 4}, "mean_difference": 0.325, "mean_absolute_difference_as_percent_of_the_mean_size": 30.2, "mean_absolute_difference_in_changes_between_members_as_percent_of_their_mean_size": 191.5}, "rev-vdW-DF2 against HSE06": {"on_each_member's_sign": {"agree": 4, "disagree": 0}, "on_each_pair's_order": {"agree": 0, "disagree": 1, "too_close_to_tell": 5}, "mean_difference": 0.735, "mean_absolute_difference_as_percent_of_the_mean_size": 68.2, "mean_absolute_difference_in_changes_between_members_as_percent_of_their_mean_size": 149.3}}}, {"quantity": "the (0/-1) level, in eV above the middle of each method's own gap", "methods_and_checks": ["Plane-wave DFT, of single defects or pairs in free-standing monolayers, in cells of 72 to 252 sites at Γ, with no spin–orbit coupling. Each charge's lowest shape and spin was searched for, and charged cells are corrected to a lone defect. HSE06, r²SCAN+rVV10 and rev-vdW-DF2 are relaxed on their own lattices. The screened hybrid, whose exact exchange follows the sheet's screening, is a single point on HSE06's structure. X_Y is X on a site of Y, v a vacancy, ad an adatom and i an interstitial. The levels missed their lab check, by about 15% of the gap against 12 that were measured on substrates, and ordered those no better than chance. HSE06's type of doping was right in 24 of 26 cases. No formation energy was checked against a measurement."], "members": [{"member": "-2%", "note": "HSE06's gap is 2.55 eV.", "HSE06": 0.22, "screened hybrid": 0.28, "r²SCAN+rVV10": 0.32, "rev-vdW-DF2": 0.62}, {"member": "0%", "note": "HSE06's gap is 2.36 eV.", "HSE06": 0.27, "screened hybrid": 0.32, "r²SCAN+rVV10": 0.33, "rev-vdW-DF2": 0.64}, {"member": "+2%", "note": "HSE06's gap is 1.87 eV.", "HSE06": 0.3, "screened hybrid": 0.33, "r²SCAN+rVV10": 0.31, "rev-vdW-DF2": 0.37}, {"member": "+4%", "note": "HSE06's gap is 1.38 eV.", "HSE06": 0.29, "screened hybrid": 0.3, "r²SCAN+rVV10": 0.28, "rev-vdW-DF2": 0.32}], "agreement": {"margin": 0.1, "all methods": {"on_each_member's_sign": {"agree": 4, "disagree": 0}, "on_each_pair's_order": {"agree": 0, "disagree": 0, "too_close_to_tell": 6}}, "screened hybrid against HSE06": {"on_each_member's_sign": {"agree": 4, "disagree": 0}, "on_each_pair's_order": {"agree": 0, "disagree": 0, "too_close_to_tell": 6}, "mean_difference": 0.0375, "mean_absolute_difference_as_percent_of_the_mean_size": 13.9, "mean_absolute_difference_in_changes_between_members_as_percent_of_their_mean_size": null}, "r²SCAN+rVV10 against HSE06": {"on_each_member's_sign": {"agree": 4, "disagree": 0}, "on_each_pair's_order": {"agree": 0, "disagree": 0, "too_close_to_tell": 6}, "mean_difference": 0.04, "mean_absolute_difference_as_percent_of_the_mean_size": 16.7, "mean_absolute_difference_in_changes_between_members_as_percent_of_their_mean_size": null}, "rev-vdW-DF2 against HSE06": {"on_each_member's_sign": {"agree": 4, "disagree": 0}, "on_each_pair's_order": {"agree": 0, "disagree": 0, "too_close_to_tell": 6}, "mean_difference": 0.218, "mean_absolute_difference_as_percent_of_the_mean_size": 80.6, "mean_absolute_difference_in_changes_between_members_as_percent_of_their_mean_size": null}}}]}